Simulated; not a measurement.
{"material": "ScIn₃ on O-terminated diamond(110)", "family": "contacts to diamond", "design": {"semiconductor": "diamond", "face": "(110)", "contact": "ScIn3", "termination": "O"}, "name": "ScIn₃ on O-terminated diamond(110)", "semiconductor": "diamond", "semiconductor_face": "(110)", "contact": "ScIn3", "contact_structure": "relaxed from COD 1539387", "contact_space_group": "Pm-3m", "spin": "none, so any magnetic order is left out", "terminating_element": "O", "segregated_element": null, "method": "Periodic cells of alternating semiconductor and contact, each with two interfaces and its own orientation of the contact, which takes the strain. The learned potential PET-MAD chose each cell's endings and arrangement. Our DFT code then relaxed all but the semiconductor's middle in r²SCAN (PAW, 480 eV). A barrier joins r²SCAN's Fermi level to the bulk's HSE06 band edges through the electrostatic potential in that middle, with spin–orbit coupling in the valence edge. It and the interface energy are means of the cell's two interfaces. The interface energy is against the bulk semiconductor and the strained contact, whose strain energy is the learned potential's, at the chemical potentials given, which are in the middle of any range that is left free, and against the pure element for any added atoms. That with no reservoir has each cell at the potentials that favour it least, of those that the two crystals allow. A relaxation has settled once its forces are under 0.12 eV/Å and the next step promises under 0.03 eV, or once they are under 0.35 eV/Å and two steps have gained under 0.03 eV.", "check_against_measurements": {"summary": "This method failed its comparison with measurements on such contacts. Against published hole barriers of 38 contacts on bare or terminated diamond, it was 0.62 eV off (root mean square), and 0.31 eV too high on average. The difference between two contacts or terminations was 0.66 eV off, which ties with the 0.67 eV of predicting none. Compounds and interface energies are unchecked. That comparison came before terminated faces were made to keep their order, and a rerun of most of those cases was no better. The calculated gap is 5.30 eV, against a measured 5.47 (as quoted by Baumann and Nemanich, Journal of Applied Physics 83, 2072, 1998). So these values are this method's, and aren't known to be a real contact's.", "properties": {}}, "notes": ["with one cell, the barrier is that of the arrangement found, and another search could give a different one", "the interface energy includes the added atoms' binding, against their own gas or crystal, so it can be negative", "every interface is clean and at 0 K; the search lets the outer 3 to 4 Å of each crystal mix, which for a reactive metal can take up most or all of the contact, as that may be only 11 Å thick", "the search is short and can miss the lowest arrangement, and the barriers have no image lowering or band bending", "the k-mesh is shifted to leave out the zone's centre, so states at a band's very edge aren't sampled; a negative barrier means that the Fermi level lies in the band, and its size is rough", "VASP supplied the band edges' small steps from the k-mesh to the true extrema, and the spin–orbit shift", "each face has one terminating atom for each of its outer atoms, and the search favoured arrangements that keep that layer on it under the contact"], "electron_barrier_eV": 4.38, "hole_barrier_eV": 0.92, "hse06_band_gap_eV": 5.3, "interface_energy_J_per_m2": -0.64, "interface_energy_with_no_reservoir_J_per_m2": -0.47, "values_are": "means over the cells", "cells_without_a_result": 0, "barrier_standard_error_eV": 0.52, "barrier_standard_error_is": "from the 0.52 eV by which such a contact's cells usually scatter", "chemical_potentials_against_the_elements_eV": {"C": 0.0, "Sc": -0.81, "In": -0.27}, "cells": [{"contact_face": "(110)", "contact_strains_percent": [-2.8, -2.8], "area_angstrom2": 26.9, "formula": "C84In13O12Sc5", "electron_barrier_eV": 4.38, "hole_barrier_eV": 0.92, "interface_energy_J_per_m2": -0.64, "rough_electron_barriers_at_the_semiconductors_upper_and_lower_faces_from_the_field_in_its_middle_eV": [4.18, 4.58], "k_mesh": [6, 4, 1], "largest_force_eV_per_angstrom": 0.281, "relaxation_settled": true, "thickest_mixed_layer_angstrom": 0.0, "contact_atoms": 18, "contact_atoms_over_3.6_angstrom_from_the_semiconductors": 14, "structure_from_the_learned_potential": {"lattice_angstrom": [[2.518, 3.561, 0.0], [-5.035, 3.561, 0.0], [-2.07, 1.755, 35.501]], "species": ["In", "Sc", "In", "In", "In", "Sc", "O", "O", "O", "O", "O", "O", "C", "C", "C", "C", "C", "C", "C", "C", "C", "C", "C", "C", "C", "C", "C", "C", "C", "C", "C", "C", "C", "C", "C", "C", "C", "C", "C", "C", "C", "C", "C", "C", "C", "C", "C", "C", "C", "C", "C", "C", "C", "C", "C", "C", "C", "C", "C", "C", "C", "C", "C", "C", "C", "C", "C", "C", "C", "C", "C", "C", "C", "C", "C", "C", "C", "C", "C", "C", "C", "C", "C", "C", "C", "C", "C", "C", "C", "C", "C", "C", "C", "C", "C", "C", "O", "O", "O", "O", "O", "O", "Sc", "In", "In", "In", "Sc", "In", "In", "In", "Sc", "In", "In", "In"], "cartesian_positions_angstrom": [[-3.028, 6.077, -14.53], [-0.516, 4.291, -14.601], [-0.498, 1.593, -12.941], [-3.071, 3.416, -12.934], [-0.499, 4.387, -11.411], [-3.22, 5.757, -10.608], [0.29, 3.391, -9.79], [-1.658, 4.74, -9.674], [-2.306, 6.95, -9.522], [-2.513, 2.618, -9.188], [-1.252, 1.897, -9.201], [-3.818, 5.239, -9.007], [0.05, 3.675, -8.386], [-1.309, 4.397, -8.345], [0.013, 0.097, -8.197], [-1.266, 0.981, -8.123], [-2.488, 3.497, -8.081], [-3.739, 4.422, -8.014], [-1.272, 5.342, -6.99], [0.024, 2.67, -6.97], [-2.525, 6.224, -6.953], [-1.245, 1.806, -6.884], [-2.516, 2.649, -6.869], [-3.757, 5.339, -6.844], [0.014, 3.577, -5.7], [-1.258, 4.442, -5.701], [-5.024, 3.565, -5.665], [1.279, 4.459, -5.66], [-2.518, 3.558, -5.638], [-3.772, 4.455, -5.62], [-0.003, 2.673, -4.416], [-2.512, 6.225, -4.412], [-1.255, 5.339, -4.419], [-1.259, 1.783, -4.401], [-2.518, 2.67, -4.398], [1.258, 1.784, -4.392], [-2.518, 3.561, -3.147], [-1.259, 4.451, -3.147], [-2.518, 7.121, -3.147], [-3.777, 4.451, -3.147], [0.0, 3.561, -3.147], [-1.259, 0.89, -3.147], [-1.259, 5.341, -1.888], [-2.518, 2.67, -1.888], [-3.777, 5.341, -1.888], [-2.518, 6.231, -1.888], [-1.259, 1.78, -1.888], [0.0, 2.67, -1.888], [-2.518, 3.561, -0.629], [-1.259, 4.451, -0.629], [-2.518, 7.121, -0.629], [-3.777, 4.451, -0.629], [0.0, 3.561, -0.629], [1.259, 4.451, -0.629], [-1.259, 5.341, 0.629], [-2.518, 2.67, 0.629], [-3.777, 5.341, 0.629], [-2.518, 6.231, 0.629], [-1.259, 1.78, 0.629], [0.0, 2.67, 0.629], [-2.518, 3.561, 1.888], [-1.259, 4.451, 1.888], [-2.518, 7.121, 1.888], [-3.777, 4.451, 1.888], [0.0, 3.561, 1.888], [1.259, 4.451, 1.888], [-1.259, 5.341, 3.147], [-2.518, 2.67, 3.147], [-3.777, 5.341, 3.147], [-2.518, 6.231, 3.147], [-1.259, 1.78, 3.147], [0.0, 2.67, 3.147], [-2.517, 3.566, 4.398], [-0.002, 0.001, 4.394], [-3.782, 4.451, 4.397], [-0.003, 3.564, 4.419], [-1.258, 4.452, 4.413], [1.257, 4.447, 4.414], [-2.522, 6.232, 5.638], [1.257, 1.785, 5.638], [-2.514, 2.67, 5.647], [-1.25, 5.343, 5.671], [0.002, 2.664, 5.681], [-1.264, 1.785, 5.683], [-3.777, 4.426, 6.858], [-2.516, 3.58, 6.873], [-0.01, 0.01, 6.875], [-1.247, 4.435, 6.947], [1.242, 4.45, 6.971], [0.015, 3.554, 6.969], [-3.723, 5.289, 8.055], [-2.527, 6.234, 8.073], [-2.566, 2.734, 8.081], [-1.26, 5.395, 8.155], [0.056, 2.593, 8.235], [-1.296, 1.87, 8.271], [2.376, 3.374, 9.175], [-3.508, 4.655, 9.311], [-2.711, 3.448, 9.309], [-1.23, 4.974, 9.462], [0.187, 3.01, 9.5], [-1.407, 1.579, 9.591], [-0.046, 4.317, 10.777], [-2.577, 6.013, 11.008], [-0.064, 1.6, 12.736], [-2.548, 3.366, 12.737], [-2.566, 6.044, 14.307], [-0.054, 4.264, 14.353], [-0.054, 1.596, 15.982], [-2.569, 3.373, 15.987], [-0.053, 4.267, 17.639], [-2.573, 6.046, 17.628], [-2.57, 3.372, 19.295], [-0.069, 1.602, 19.295]]}, "structure_relaxed_in_r2scan": {"lattice_angstrom": [[2.518, 3.561, 0.0], [-5.035, 3.561, 0.0], [-2.208, 1.564, 35.449]], "species": ["In", "Sc", "In", "In", "In", "Sc", "O", "O", "O", "O", "O", "O", "C", "C", "C", "C", "C", "C", "C", "C", "C", "C", "C", "C", "C", "C", "C", "C", "C", "C", "C", "C", "C", "C", "C", "C", "C", "C", "C", "C", "C", "C", "C", "C", "C", "C", "C", "C", "C", "C", "C", "C", "C", "C", "C", "C", "C", "C", "C", "C", "C", "C", "C", "C", "C", "C", "C", "C", "C", "C", "C", "C", "C", "C", "C", "C", "C", "C", "C", "C", "C", "C", "C", "C", "C", "C", "C", "C", "C", "C", "C", "C", "C", "C", "C", "C", "O", "O", "O", "O", "O", "O", "Sc", "In", "In", "In", "Sc", "In", "In", "In", "Sc", "In", "In", "In"], "cartesian_positions_angstrom": [[-2.853, 6.323, -14.617], [-0.352, 4.528, -14.591], [-0.325, 1.836, -13.046], [-2.912, 3.676, -13.018], [-0.261, 4.798, -11.258], [-3.251, 5.722, -10.6], [0.236, 3.382, -9.859], [-1.689, 4.74, -9.689], [-2.3, 6.985, -9.577], [-2.549, 2.644, -9.192], [-1.273, 1.88, -9.205], [-3.834, 5.302, -8.965], [0.028, 3.647, -8.387], [-1.327, 4.394, -8.345], [0.007, 0.098, -8.225], [-1.286, 0.956, -8.145], [-2.511, 3.509, -8.089], [-3.764, 4.431, -8.014], [-1.278, 5.339, -6.993], [0.003, 2.663, -6.979], [-2.528, 6.224, -6.967], [-1.266, 1.786, -6.892], [-2.526, 2.652, -6.883], [-3.767, 5.338, -6.84], [-0.004, 3.564, -5.704], [-1.269, 4.436, -5.702], [-5.035, 3.563, -5.673], [1.259, 4.448, -5.662], [-2.528, 3.55, -5.644], [-3.78, 4.455, -5.616], [-0.003, 2.672, -4.413], [-2.517, 6.228, -4.411], [-1.261, 5.335, -4.423], [-1.259, 1.778, -4.405], [-2.52, 2.667, -4.398], [1.256, 1.781, -4.386], [-2.518, 3.561, -3.147], [-1.259, 4.451, -3.147], [-2.518, 7.121, -3.147], [-3.777, 4.451, -3.147], [0.0, 3.561, -3.147], [-1.259, 0.89, -3.147], [-1.259, 5.341, -1.888], [-2.518, 2.67, -1.888], [-3.777, 5.341, -1.888], [-2.518, 6.231, -1.888], [-1.259, 1.78, -1.888], [0.0, 2.67, -1.888], [-2.518, 3.561, -0.629], [-1.259, 4.451, -0.629], [-2.518, 7.121, -0.629], [-3.777, 4.451, -0.629], [0.0, 3.561, -0.629], [1.259, 4.451, -0.629], [-1.259, 5.341, 0.629], [-2.518, 2.67, 0.629], [-3.777, 5.341, 0.629], [-2.518, 6.231, 0.629], [-1.259, 1.78, 0.629], [0.0, 2.67, 0.629], [-2.518, 3.561, 1.888], [-1.259, 4.451, 1.888], [-2.518, 7.121, 1.888], [-3.777, 4.451, 1.888], [0.0, 3.561, 1.888], [1.259, 4.451, 1.888], [-1.259, 5.341, 3.147], [-2.518, 2.67, 3.147], [-3.777, 5.341, 3.147], [-2.518, 6.231, 3.147], [-1.259, 1.78, 3.147], [0.0, 2.67, 3.147], [-2.513, 3.558, 4.4], [0.003, -0.005, 4.397], [-3.777, 4.45, 4.394], [0.002, 3.562, 4.42], [-1.255, 4.45, 4.41], [1.264, 4.45, 4.42], [-2.523, 6.23, 5.641], [1.257, 1.781, 5.642], [-2.51, 2.67, 5.656], [-1.25, 5.341, 5.669], [0.006, 2.671, 5.691], [-1.258, 1.786, 5.698], [-3.781, 4.428, 6.868], [-2.519, 3.578, 6.884], [-0.015, 0.011, 6.872], [-1.252, 4.437, 6.948], [1.245, 4.456, 6.987], [0.013, 3.562, 6.981], [-3.728, 5.296, 8.062], [-2.529, 6.235, 8.062], [-2.571, 2.74, 8.106], [-1.255, 5.388, 8.15], [0.054, 2.61, 8.244], [-1.297, 1.876, 8.288], [2.382, 3.389, 9.16], [-3.514, 4.662, 9.317], [-2.738, 3.438, 9.331], [-1.238, 4.956, 9.446], [0.203, 3.007, 9.523], [-1.398, 1.581, 9.619], [-0.068, 4.344, 10.788], [-2.607, 6.034, 10.987], [-0.134, 1.661, 12.718], [-2.536, 3.358, 12.734], [-2.603, 6.068, 14.09], [-0.075, 4.298, 14.372], [-0.055, 1.623, 15.91], [-2.588, 3.416, 15.901], [-0.04, 4.31, 17.582], [-2.568, 6.086, 17.535], [-2.555, 3.423, 19.188], [-0.034, 1.643, 19.204]]}}], "notes_on_the_results": {"notes": ["the search could add or remove atoms at the chemical potentials given, as if from a reservoir, and the interface energy includes what that gained; had the two crystals been their only source, with pure elements left over, the same cells would give −0.47 J/m², or less if those elements reacted in turn"]}, "run_times": ["structure search with the learned potential PET-MAD (114 atoms): 730 s on 16 vCPUs (AMD EPYC).", "r²SCAN relaxation in our DFT code (114 atoms): 191 s on 16 vCPUs (Intel Xeon).", "r²SCAN single point in our DFT code (114 atoms): 178 s on 16 vCPUs (AMD EPYC)."]}